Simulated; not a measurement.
{"formula": "MgGaRhO4", "space_group": "P4_122", "property": "electric field gradients and quadrupole couplings", "method": {"name": "r²SCAN", "program": "dft", "known_error": "In our tests on 74 crystals, 83 quadrupole couplings of various elements lay typically 10% from the measured ones, and within 25% four times in five, though small ones can be far off."}, "notes": ["The gradients are for atoms at rest. Vzz is the tensor's principal value of largest size. A coupling is the size of eQVzz/h, for the isotope's tabulated quadrupole moment Q (Stone, IAEA, INDC(NDS)-0833, 2021). A site's number counts its element's sites in the structure's order.", "The remaining notes are on the crystal's structure and ground state.", "In our tests on compounds of Rh, Ir, Pd, Pt or Au with oxygen or a halogen, the gap in r²SCAN was typically 30 to 50% narrower than HSE06's, which may itself be too wide."], "caution": "Some of these results are doubtful; see the notes after them.", "values": {"sites": {"Mg": {"Vzz_1e21_V_per_m2": -0.027, "asymmetry": 0.93, "isotope": "25Mg", "quadrupole_coupling_size_MHz": 0.131, "highest_NQR_line_MHz": 0.035}, "Ga": {"Vzz_1e21_V_per_m2": -1.68, "asymmetry": 0.34, "Vzz_axis": "at 49° to its shortest bond (to O)", "isotope": "69Ga", "quadrupole_coupling_size_MHz": 6.93, "highest_NQR_line_MHz": 3.53}, "Rh": {"Vzz_1e21_V_per_m2": 0.61, "asymmetry": 0.99}, "O1": {"Vzz_1e21_V_per_m2": 3.74, "asymmetry": 0.35, "isotope": "17O", "quadrupole_coupling_size_MHz": 2.32, "highest_NQR_line_MHz": 0.679}, "O2": {"Vzz_1e21_V_per_m2": -3.64, "asymmetry": 0.57, "isotope": "17O", "quadrupole_coupling_size_MHz": 2.25, "highest_NQR_line_MHz": 0.64}}}, "structure": {"cell": {"a": 5.971, "c": 8.437}, "sites": [["Mg", "4c", 0.2539, 0.2539, 0.375], ["Ga", "4a", 0, 0.2421, 0], ["Rh", "4b", 0.5, 0.2419, 0], ["O", "8d", 0.0144, 0.2426, 0.7632], ["O", "8d", 0.2429, 0.47, 0.992]], "relaxed_in": "r²SCAN", "starting_structure": "a calculated one from the Open Quantum Materials Database"}, "ground_state": {"method": "r²SCAN", "program": "dft", "energy_above_hull_meV_per_atom": 9, "magnetic_order": "none"}, "notes_on_the_results": {"notes": ["By Löwdin's projections, Ga's p orbital along the axis of Vzz holds 0.45 electrons, and the two across it 0.44 each on average. These counts move charge from anions to cations, so they compare only between sites with like neighbours, and to about 0.03 electron. In our tests an imbalance of under 0.2 electron followed the gradient poorly.", "Where the asymmetry is near 1, Vzz's sign and axis say little.", "The remaining notes are on the crystal's structure and ground state.", "The crystal lies 9 meV per atom above another structure of this formula, one from OQMD in space group P4_122 too but with its atoms arranged differently."]}, "run_times": {"this_property": ["r²SCAN single point with electric field gradients (28 atoms, 150 k-points): 34 s on 4 vCPUs (AMD EPYC).", "r²SCAN single point (28 atoms, 150 k-points): 50 s on 4 vCPUs (AMD EPYC).", "Together these used 5.6 vCPU-minutes."]}}